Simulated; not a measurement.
{"material": "amorphous Zr₃₀Hf₂₅Si₂₅Mg₂₀ oxide", "family": "amorphous high-κ oxides", "design": {"base": "Zr", "second": "Si", "second_percent": 25, "third": "Mg", "third_percent": 20, "fourth": "Hf", "fourth_percent": 25, "nitrogen": 0}, "nominal_atomic_percent": {"Hf": 8.93, "Mg": 7.14, "O": 64.29, "Si": 8.93, "Zr": 10.71}, "method": "One cell of this glass, which learned potentials quenched from the melt and DFT then relaxed. One cell's values scatter about the glass's. Springs kept the hot anions from pairing. So fast a quench leaves more disorder than a real glass has, and the composition may really crystallise or unmix. VASP then calculated the cells in r²SCAN+rVV10 at one k-point, without spin. A cell counts as relaxed if no force is over 0.15 eV/Å. A learned potential proposes how the ions follow a strain or a field, and directions in which it slides are pinned. That can leave one cell's modulus a fifth too high. The moduli are Voigt's averages, an upper bound. Neighbours are counted within 1.32 times the cation's usual distance to its three nearest anions, and their means are over the cations. The mean bond length averages each kind of bond's median. The formation energy is from the elements' crystals and molecules, whose runs had their own cutoff and k-meshes, with no correction. The electrons' responses are plain r²SCAN's. The spectrum is of independent electrons on a finer mesh, with the empty bands raised by HSE06's shift. Tauc's line is fitted where α is 30,000 to 200,000 per cm, and no gap is given where it ends well below the cells' lowest transitions. The index is at 633 nm, from ε∞ in a finite field, with that spectrum's dispersion.", "check_against_measurements": {"summary": "Against measurements on dense films and bulk glasses of oxides and oxynitrides, this method's mean error, and its root-mean-square error in a change, were: density 1% low and 5% (45 cases); Young's modulus 18% low and 21% (29 cases); index 1% high and 3% (34 cases); dielectric constant κ 3% low and 37% (76 cases); Tauc gap 13% low and 23% (31 cases, and 1 with no value). Over amorphous materials of all sorts, they were 1% high and 2% for 50 bond lengths, and 1% high and 13% for 53 coordination numbers. No formation energy or thermal conductivity was compared.", "properties": {"density": {"bar": "met", "least_change_taken_as_resolved": "12%"}, "Young's modulus": {"bar": "missed, with an error in a change of 21% (23% among films), against a bar of 11% and 64% for predicting no change", "least_change_taken_as_resolved": "26%"}, "refractive index": {"bar": "missed, with an error in a change of 4.1% among films, against a bar of 3.5% and 19% for predicting no change", "least_change_taken_as_resolved": "7%"}, "dielectric constant κ": {"bar": "missed, with an error in a change of 37% (45% among films), against a bar of 15% and 90% for predicting no change", "least_change_taken_as_resolved": "57%"}, "Tauc gap": {"bar": "missed, with an error in a change of 23%, against a bar of 9% and 39% for predicting no change", "least_change_taken_as_resolved": "26%"}, "mean bond length": {"bar": "missed, with an error in a change of 2.7% among films, against a bar of 2% and 22% for predicting no change", "least_change_taken_as_resolved": "4%"}, "mean coordination number": {"bar": "missed, with an error in a change of 13% (15% among films), against a bar of 10% and 69% for predicting no change", "least_change_taken_as_resolved": "17%"}}}, "known_limit": "In the comparison with measurements, five of nine films with much La or Zr had a calculated κ of 1.6 to 1.8 times the measured one, though two of LaLuO₃ had a third too little. So a rise in κ that comes from adding either may not be real.", "atoms_in_the_cell": {"Hf": 9, "Mg": 7, "O": 65, "Si": 9, "Zr": 11}, "density_g_per_cm3": 5.22, "youngs_modulus_gpa": 108.224, "mean_coordination": 5.444, "mean_bond_length_angstrom": 2.001, "formation_energy_ev_per_atom": -3.35, "static_dielectric_constant": 13.896, "refractive_index": 1.887, "tauc_gap_ev": 5.681, "bulk_modulus_gpa": 92.992, "shear_modulus_gpa": 41.432, "electronic_dielectric_constant": 3.47, "hse06_gap_between_levels_at_gamma_ev": 5.396, "failures": [], "structure_from_the_learned_potential": {"cubic_cell_side_angstrom": 10.915, "positions_angstrom": {"Hf": [[10.637, 2.65, 0.253], [9.48, 8.067, 8.788], [10.667, 6.433, 0.27], [3.153, 9.759, 3.496], [5.024, 7.731, 9.726], [6.956, 3.538, 1.993], [8.038, 10.446, 6.608], [3.972, 3.255, 3.126], [3.335, 7.764, 7.189]], "Mg": [[9.692, 5.491, 6.757], [6.261, 0.627, 3.114], [6.784, 4.315, 4.843], [1.111, 1.523, 3.085], [5.057, 2.757, 6.321], [2.932, 0.6, 0.909], [2.146, 1.577, 5.839]], "O": [[5.95, 10.558, 6.839], [0.923, 2.664, 9.747], [7.949, 8.968, 7.887], [9.41, 3.391, 6.491], [2.057, 0.175, 4.389], [6.226, 6.033, 3.839], [9.371, 10.13, 2.404], [4.685, 8.341, 2.409], [3.42, 4.18, 9.847], [7.543, 3.82, 8.264], [8.661, 6.127, 8.39], [1.19, 10.195, 9.754], [2.34, 6.443, 6.143], [7.306, 1.557, 1.563], [4.041, 8.761, 5.521], [0.454, 3.579, 2.048], [4.949, 10.679, 4.377], [7.361, 5.367, 1.152], [1.627, 0.82, 7.604], [9.891, 4.586, 10.81], [1.023, 2.769, 4.673], [1.35, 8.317, 3.937], [3.487, 1.093, 10.065], [2.069, 3.533, 7.156], [6.191, 5.944, 9.495], [0.35, 7.319, 9.647], [5.097, 4.483, 1.933], [0.524, 1.019, 1.176], [4.234, 6.481, 0.38], [6.782, 8.802, 5.264], [6.71, 10.021, 1.749], [0.375, 6.066, 2.52], [5.291, 7.301, 7.595], [9.087, 1.608, 10.532], [0.02, 5.043, 5.215], [8.323, 3.91, 3.475], [8.837, 7.073, 10.693], [2.57, 4.847, 3.252], [1.823, 5.446, 0.59], [2.001, 9.853, 1.748], [4.306, 1.721, 7.742], [1.772, 9.137, 7.181], [9.463, 9.504, 10.483], [4.372, 10.828, 2.041], [10.447, 9.87, 7.678], [6.415, 7.927, 0.354], [7.734, 0.285, 4.427], [5.842, 2.609, 3.482], [8.36, 1.202, 7.568], [9.887, 7.579, 4.216], [7.803, 7.515, 2.496], [2.818, 2.114, 2.146], [6.575, 0.684, 9.943], [10.295, 7.376, 6.925], [7.097, 3.239, 10.792], [3.552, 2.987, 5.064], [3.15, 6.754, 9.176], [10.053, 1.394, 3.702], [5.389, 4.692, 6.35], [4.139, 9.261, 8.476], [10.678, 8.136, 1.59], [9.721, 10.073, 5.18], [7.93, 5.777, 5.827], [4.684, 9.559, 10.764], [6.968, 2.673, 5.96]], "Si": [[0.147, 7.594, 3.109], [5.198, 9.545, 1.391], [9.2, 0.023, 3.806], [8.04, 2.733, 7.149], [7.502, 1.637, 10.841], [3.157, 5.639, 10.404], [1.049, 10.34, 8.152], [1.42, 4.862, 2.135], [5.402, 9.69, 5.554]], "Zr": [[6.55, 5.745, 7.453], [7.737, 7.253, 4.429], [1.99, 4.562, 5.513], [9.997, 3.351, 4.548], [4.874, 0.168, 8.959], [0.287, 10.048, 0.622], [5.81, 6.505, 1.871], [2.682, 2.571, 8.84], [8.205, 8.831, 1.055], [7.913, 5.065, 10.097], [0.195, 8.694, 5.836]]}}, "structure_relaxed_by_dft": {"cubic_cell_side_angstrom": 10.902, "positions_angstrom": {"Hf": [[10.617, 2.651, 0.259], [9.457, 8.052, 8.79], [10.648, 6.416, 0.273], [3.157, 9.735, 3.493], [5.016, 7.727, 9.706], [6.947, 3.541, 1.992], [8.058, 10.418, 6.619], [3.97, 3.258, 3.127], [3.314, 7.756, 7.187]], "Mg": [[9.686, 5.474, 6.758], [6.263, 0.632, 3.12], [6.779, 4.298, 4.835], [1.119, 1.528, 3.088], [5.063, 2.742, 6.302], [2.914, 0.61, 0.899], [2.166, 1.578, 5.824]], "O": [[5.957, 10.549, 6.831], [0.913, 2.669, 9.732], [7.911, 8.94, 7.906], [9.417, 3.384, 6.5], [2.074, 0.19, 4.371], [6.222, 6.014, 3.836], [9.377, 10.123, 2.399], [4.676, 8.333, 2.402], [3.434, 4.173, 9.834], [7.521, 3.809, 8.255], [8.638, 6.11, 8.377], [1.185, 10.2, 9.741], [2.251, 6.498, 6.111], [7.278, 1.553, 1.573], [4.036, 8.749, 5.519], [0.446, 3.572, 2.048], [4.955, 10.659, 4.366], [7.349, 5.361, 1.152], [1.602, 0.838, 7.583], [9.871, 4.575, 10.789], [1.039, 2.784, 4.669], [1.359, 8.311, 3.914], [3.49, 1.107, 10.047], [2.06, 3.577, 7.161], [6.177, 5.947, 9.481], [0.345, 7.303, 9.63], [5.082, 4.485, 1.924], [0.539, 1.027, 1.18], [4.224, 6.484, 0.376], [6.78, 8.774, 5.273], [6.705, 10.005, 1.758], [0.378, 6.055, 2.509], [5.27, 7.293, 7.579], [9.083, 1.577, 10.547], [0.012, 5.048, 5.199], [8.327, 3.906, 3.46], [8.823, 7.056, 10.68], [2.576, 4.854, 3.243], [1.821, 5.434, 0.58], [1.999, 9.831, 1.738], [4.265, 1.701, 7.691], [1.762, 9.136, 7.189], [9.453, 9.485, 10.469], [4.358, 10.823, 2.034], [10.412, 9.855, 7.664], [6.405, 7.922, 0.346], [7.733, 0.266, 4.436], [5.844, 2.627, 3.501], [8.368, 1.192, 7.578], [9.886, 7.562, 4.215], [7.795, 7.499, 2.496], [2.817, 2.122, 2.138], [6.565, 0.678, 9.93], [10.261, 7.359, 6.929], [7.097, 3.228, 10.781], [3.549, 3.0, 5.064], [3.134, 6.743, 9.151], [10.055, 1.388, 3.718], [5.383, 4.683, 6.337], [4.12, 9.251, 8.453], [10.65, 8.121, 1.586], [9.736, 10.047, 5.178], [7.928, 5.757, 5.817], [4.685, 9.553, 10.737], [6.977, 2.656, 5.947]], "Si": [[0.152, 7.581, 3.098], [5.191, 9.543, 1.384], [9.204, 0.013, 3.814], [8.044, 2.722, 7.146], [7.493, 1.621, 10.836], [3.151, 5.633, 10.386], [1.028, 10.344, 8.14], [1.422, 4.851, 2.128], [5.406, 9.673, 5.552]], "Zr": [[6.543, 5.747, 7.441], [7.742, 7.232, 4.429], [1.991, 4.576, 5.504], [9.991, 3.349, 4.546], [4.864, 0.168, 8.931], [0.285, 10.042, 0.631], [5.796, 6.499, 1.87], [2.669, 2.574, 8.822], [8.195, 8.811, 1.053], [7.897, 5.055, 10.081], [0.219, 8.645, 5.834]]}}, "run_times": ["melt and quench on the learned potential PET-MAD-S 1.6 (with VASP's single points, to correct its pressure), 6 runs (98 to 103 atoms): 5,741 to 18,118 s each on 4 vCPUs (AMD EPYC).", "r²SCAN+rVV10 relaxation in VASP, 6 runs (98 to 103 atoms): 280 to 866 s each on 16 vCPUs (AMD EPYC, Intel Xeon).", "r²SCAN response to a field in VASP, 4 runs (98 to 101 atoms): 1,260 to 2,669 s each on 16 vCPUs (AMD EPYC, Intel Xeon).", "r²SCAN+rVV10 force constants in VASP, 4 runs (98 to 101 atoms): 422 to 864 s each on 16 vCPUs (AMD EPYC).", "r²SCAN+rVV10 elastic constants in VASP, 6 runs (98 to 103 atoms): 694 to 1,711 s each on 16 vCPUs (AMD EPYC).", "HSE06 levels in VASP, 4 runs (98 to 101 atoms): 180 to 291 s each on 16 vCPUs (AMD EPYC).", "r²SCAN optical spectrum in VASP, 4 runs (98 to 101 atoms): 577 to 1,504 s each on 16 vCPUs (AMD EPYC)."]}